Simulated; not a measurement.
{"formula": "SrMgSi", "space_group": "Pnma", "property": "point defect", "of": {"defect": "Si vacancy"}, "method": {"name": "r²SCAN supercell at one k-point, searched from several starting structures in PBEsol, corrected for its size, and set against HSE06's band edges", "program": "VASP 6.6.1, with our DFT code for the band edges and the permittivity, and pydefect 0.10.1 for the correction", "known_error": "Seven anion vacancies' levels were 0.6 eV from measured ones on average; formation energies were 0.5 eV off for Schottky and Frenkel pairs, nearly all in halides, and a like calculation of neutral oxygen vacancies was 0.8 eV off."}, "notes": ["Charges from +4 to −2 were calculated, in a supercell of 48 atoms whose images lie 11.5 Å apart. There, at one mean-value k-point, away from Γ, VASP relaxed 14 defect structures with PBEsol, and then, with r²SCAN, the best at each charge that the defect held. A relaxation stops, often at its first step in the second functional, once it is predicted to gain under 4 meV more in the first or 8 meV in the second, and that gain is counted. One that runs out of steps may have up to 50 meV left. The size correction (after Kumagai and Oba) uses a static permittivity of 24 to 30 by axis, from our DFT code's perturbation theory with r²SCAN. That functional gives this crystal a direct gap of only 0.27 eV, so the permittivity is a rough one, from a coarse k-mesh that avoids the points of high symmetry.", "Aligned by the mean electrostatic potential, HSE06's valence-band top lies 0.16 eV below r²SCAN's, and its conduction-band bottom 0.04 eV below r²SCAN's, whose gap is 0.23 eV with the supercell's settings. Unless it is said below, a deep level stays put while those edges move, so its depth changes by that edge's shift.", "The remaining notes are on the crystal's structure and ground state.", "A real form can lie above another if it is made at high pressure or temperature. DFT can also misrank two forms, as r²SCAN puts rutile above anatase, and hcp Co above bcc."], "caution": "Some of these results are doubtful; see the notes after them.", "values": {"host_band_gap_eV": 0.35, "stable_charges": [2, 1, 0], "further_charges_may_be_stable": true, "transition_levels": [{"charges": "+2/+1", "above_valence_band_eV": 0.2, "below_conduction_band_eV": 0.16}, {"charges": "+1/0", "above_valence_band_eV": null, "below_conduction_band_eV": null}], "formation_energy_with_fermi_level_at_valence_band_top_eV": {"+2": 0.79, "+1": 0.99, "0": null}, "formation_energy_with_fermi_level_in_mid_gap_eV": 1.15, "growth_for_these_energies": {"favours_the_defect": "most", "chemical_potentials_from_elements_at_0_K_eV": {"Si": -1.18}, "in_equilibrium_with": ["solid SrMg₂ from the Materials Project", "solid Sr₂Si from the Materials Project"]}, "opposite_growth": {"chemical_potentials_from_elements_at_0_K_eV": {"Si": -0.24}, "in_equilibrium_with": ["solid SrMgSi₂ from the Materials Project"], "adds_to_formation_energy_eV": 0.93}, "unpaired_electrons": {"+2": 0, "+1": 1}, "capture_of_a_carrier": {"charge_before": 1, "captures": "hole", "zero_phonon_line_eV": 0.19, "relaxation_energy_eV": 0.15, "mean_phonon_energy_meV": 24, "huang_rhys_factor": 6.4, "classical_barrier_to_nonradiative_capture_eV": 0.0, "emission_peak_if_radiative_eV": null, "emission_width_at_300_K_eV": null}}, "structure": {"cell": {"a": 7.82, "b": 4.597, "c": 8.476}, "sites": [["Sr", "4c", 0.0139, 0.25, 0.1843], ["Mg", "4c", 0.1427, 0.25, 0.5646], ["Si", "4c", 0.2824, 0.25, 0.8923]], "relaxed_in": "r²SCAN", "starting_structure": "a calculated one from the Materials Project"}, "ground_state": {"method": "r²SCAN", "program": "our DFT code", "energy_above_hull_meV_per_atom": 12, "magnetic_order": "none"}, "notes_on_the_results": {"notes": ["The level (+1/0) isn't given: a further electron may well be held like the one before it, but this method can't show how deeply. It isn't known whether the defect can turn negative.", "At a charge of +2, its 4 nearest Mg (at first 2.79 to 2.98 Å away) move about 0.1 Å outwards, and its 5 nearest Sr (at first 3.25 to 3.33 Å away) move about 0.05 Å outwards. At a charge of +1, with one unpaired electron and 37% of the atoms' spin on two Mg and two Sr, its 4 nearest Mg (at first 2.79 to 2.98 Å away) move about 0.1 Å outwards, and its 5 nearest Sr (at first 3.25 to 3.33 Å away) move by under 0.05 Å on average.", "At a charge of +1 the defect can capture a hole from the valence-band top, which frees 0.19 eV. The atoms then move, by 1.7 amu^½ Å in mass-weighted distance, and give 0.15 eV to phonons, so the emission peaks at 0.04 eV. Of that relaxation, 0.05 eV is the correction for the cell's size, mostly for the ions' polarisation beyond it. The motion and its forces are only those within the cell. By the forces that set off that motion, the phonons' mean energy is 24 meV, and so the Huang–Rhys factor is 6.4. That makes the band 0.14 eV wide at half its height in the cold, and 0.22 eV at 300 K. The two states' parabolas cross 0.00 eV up, which is the classical barrier to capture without light. Any error in HSE06's gap passes into these energies. Stiff modes rule the phonons' mean energy, so the Huang–Rhys factor is a lower bound. By these energies so much of what the capture frees goes to phonons that it would hardly give light, so its peak and width are only for information. In our tests in GaN, this method's emission peaks were 0.15 to 0.9 eV too low.", "That near the valence-band top, and at so high a charge, (+2/+1) may not lie in the gap at all, given the error of the correction for the cell's size.", "These further numbers aren't settled. By r²SCAN's own states, at +2, +1, 0, −1 and −2, (+1/0) lies 0.02 eV inside the conduction band. A carrier in a wide orbital is counted from its band edge there, and moves with it from r²SCAN to HSE06. The energy of so spread an electron depends on the cell. At its one k-point, the perfect crystal's lowest empty level lies 0.32 eV above the conduction-band bottom.", "These numbers aren't settled, and are only for information. With the Fermi level at the valence-band top, the formation energy came out at 1.33 eV or less at a charge of 0. A bound isn't a run's energy, but that of the next charge with a weakly bound carrier added.", "With the Fermi level at the valence-band top, the formation energy is 2.02 eV at a charge of −1 and 2.78 eV at −2. By these runs those charges are never stable, and in a larger cell the defect may not keep them.", "The remaining notes are on the crystal's structure and ground state.", "The crystal lies 12 meV per atom above another structure of this formula, one built by analogy with a form of BaMgSi, in space group P4/nmm.", "In r²SCAN, a gap as narrow as this crystal's is often half the real one, or less."]}, "run_times": {"this_property": ["Our DFT code, r²SCAN single point (12 atoms, 45 k-points): 5 s on 4 vCPUs (AMD EPYC).", "Our DFT code, HSE06 single point with band energies, 2 runs (12 atoms, 54 k-points, bands at 4 k-points): 80 to 91 s each on 16 vCPUs (Intel Xeon).", "Our DFT code, r²SCAN single point with band energies (12 atoms, 72 k-points, bands at 4 k-points): 7 s on 4 vCPUs (AMD EPYC).", "Our DFT code, r²SCAN DFPT permittivity and Born charges with their ground state (12 atoms, 45 k-points): 98 s on 16 vCPUs (Intel Xeon).", "Our DFT code, r²SCAN DFPT Γ-point phonons with their ground state (12 atoms, 45 k-points): 7.0 min on 16 vCPUs (Intel Xeon).", "pydefect, finite-size charge corrections, 17 runs: 2 to 3 s each on 4 vCPUs (AMD EPYC), summing to 41 s.", "Its runs, timed or not, include those on the perfect crystal, and any on an element, but not those behind its hull of competing phases."]}}